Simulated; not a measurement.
{"formula": "Tl3CrSb3S8", "space_group": "R-3m", "property": "band gap", "method": {"name": "HSE06, without phonons or spin–orbit coupling", "program": "dft", "known_error": "In our tests HSE06 left no gap in two magnets that are measured to have one of about 1 eV or more."}, "notes": ["The calculation keeps the crystal's symmetry, so it could miss a gap that needs orbitals or charges to order, or atoms to pair.", "The remaining notes are on the crystal's structure and ground state.", "Without a U, r²SCAN+rVV10 can turn an insulating sulfide or selenide with moments into a metal, as r²SCAN did GaV₄S₈ in our tests, though most such metals had no gap in HSE06 either.", "r²SCAN+rVV10 can give a metal moments that are too large, or that the real one lacks, and can choose the wrong order."], "structure": {"cell": {"a": 7.659, "c": 22.325}, "sites": [["Tl", "9d", 0.5, 0, 0.5], ["Cr", "3a", 0, 0, 0], ["Sb", "9e", 0.5, 0, 0], ["S", "6c", 0, 0, 0.2632], ["S", "18h", 0.1523, 0.8477, 0.0631]], "relaxed_in": "r²SCAN+rVV10", "starting_structure": "a calculated one from the Alexandria database"}, "values": {"band_gap_eV": 0.0}, "ground_state": {"method": "r²SCAN+rVV10", "program": "dft", "energy_above_hull_meV_per_atom": 73, "band_gap_eV": 0.0, "band_gap_with_spin_orbit_eV": 0.0, "magnetic_order": "ferromagnetic"}, "notes_on_the_results": {"notes": ["It isn't counted as a half-metal in HSE06: the minority spin has a gap of 0.49 eV, but the Fermi level lies at or beyond its lower edge."]}, "run_times": {"this_property": ["HSE06 single point with band energies (15 atoms, 50 k-points, bands at 3 k-points, spin-polarised): 2.2 min on 16 vCPUs (Intel Xeon).", "HSE06 single point with band energies (15 atoms, 50 k-points, bands at 3 k-points, spin-polarised): 2.6 min on 32 vCPUs (Intel Xeon).", "PBEsol+U single point, 6 runs (15 atoms, 2×2×2 k-mesh, spin-polarised): 11 to 19 s each on 4 vCPUs (Intel Xeon), summing to 94 s.", "PBEsol+U search for the lowest filling of the orbitals (15 atoms, 2×2×2 k-mesh, spin-polarised, light settings): 14 s on 4 vCPUs (Intel Xeon).", "Together these used 2.1 vCPU-hours."]}}